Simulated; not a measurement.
{"formula": "PbPdF4", "space_group": "I4/mcm", "property": "Seebeck coefficient against doping and temperature", "of": {"carriers": "electrons"}, "method": {"name": "Boltzmann equation at a constant relaxation time, on HSE06's bands with spin–orbit coupling, as our own script fitted them to its levels and r²SCAN's", "program": "The DFT code and BoltzTraP2 26.3.1", "known_error": "In our only tests with gaps over 1 eV in r²SCAN, on three oxides and TiCoSb, whose gaps reach 2.2 eV, it fell short of all 14 measured coefficients, typically by a third."}, "notes": ["BoltzTraP2 interpolated the bands from 94 k-points that symmetry leaves distinct, and misses further points near the edges by about 1 meV.", "Each mass is that of one parabolic band with as many electrons and the same conductivity or Seebeck coefficient.", "The values without an axis are for grains of all orientations side by side.", "While one sign of carrier conducts, the coefficient depends on how the relaxation time changes with energy, and not on its length. The second set of values has scattering in proportion to the density of states, which in doped crystals missed measurements by more, nearly always falling short, and sometimes had the wrong sign.", "Doping only moves the Fermi level in the static crystal's bands, which is crude at 10²¹ per cm³. Phonon drag and polarons are left out, and whether the crystal can be so doped or so heated isn't calculated.", "The remaining notes are on the crystal's structure and ground state.", "Without spin–orbit coupling, the gap in r²SCAN of a compound of Pb, Bi or Po can be far wider than the real one, as it is in PbTe and Bi₂Te₃.", "With spin–orbit coupling a gap in r²SCAN is usually too narrow, so it needn't be nearer the real one than the gap without."], "structure": {"cell": {"a": 5.897, "c": 10.783}, "sites": [["Pb", "4a", 0, 0, 0.25], ["Pd", "4d", 0, 0.5, 0], ["F", "16l", 0.1686, 0.6686, 0.1301]], "relaxed_in": "r²SCAN", "starting_structure": "a calculated one from the Materials Project"}, "values": {"net_doping_per_cm3": [1e+18, 1e+19, 1e+20, 1e+21], "seebeck_coefficient_microvolt_per_K": {"300 K": [-500, -305, -130, -47], "600 K": [-598, -401, -213, -88], "900 K": [-664, -466, -275, -122]}, "seebeck_coefficient_with_scattering_by_density_of_states_microvolt_per_K": {"300 K": [-447, -253, -89, -2], "600 K": [-536, -339, -153, -19], "900 K": [-589, -391, -199, -42]}, "seebeck_coefficient_by_axis_microvolt_per_K": {"a": {"300 K": [-500, -304, -128, -47], "600 K": [-597, -399, -212, -89], "900 K": [-663, -465, -274, -122]}, "c": {"300 K": [-501, -306, -131, -47], "600 K": [-600, -402, -215, -88], "900 K": [-666, -468, -276, -123]}}, "conductivity_over_relaxation_time_1e18_per_ohm_m_s": {"300 K": [0.027, 0.26, 2.5, 20], "600 K": [0.025, 0.24, 2.4, 20], "900 K": [0.022, 0.22, 2.2, 18]}, "conductivity_over_relaxation_time_by_axis_1e18_per_ohm_m_s": {"a": {"300 K": [0.021, 0.21, 2.0, 16], "600 K": [0.019, 0.19, 1.8, 15], "900 K": [0.017, 0.17, 1.7, 14]}, "c": {"300 K": [0.038, 0.38, 3.6, 30], "600 K": [0.035, 0.35, 3.4, 29], "900 K": [0.032, 0.32, 3.1, 26]}}, "fermi_level_above_the_conduction_band_bottom_eV": {"300 K": [-0.09, -0.02, 0.06, 0.28], "600 K": [-0.23, -0.11, 0.03, 0.26], "900 K": [-0.4, -0.22, -0.03, 0.23]}, "conductivity_mass_in_electron_masses": {"300 K": [1.1, 1.1, 1.1, 1.4], "600 K": [1.1, 1.2, 1.2, 1.4], "900 K": [1.3, 1.3, 1.3, 1.6]}, "seebeck_mass_in_electron_masses": {"300 K": [1.1, 1.1, 1.1, 1.6], "600 K": [1.1, 1.1, 1.2, 1.6], "900 K": [1.3, 1.3, 1.3, 1.5]}, "highest_power_factor_over_relaxation_time_1e10_W_per_m_K2_s": {"300 K": 4.4, "600 K": 15, "900 K": 27}, "doping_at_that_power_factor_per_cm3": {"300 K": 1e+21, "600 K": 1e+21, "900 K": 1e+21}, "seebeck_coefficient_at_that_power_factor_microvolt_per_K": {"300 K": -47, "600 K": -88, "900 K": -122}, "with_a_coefficient_of_at_least_100_microvolt_per_K": {"highest_power_factor_over_relaxation_time_1e10_W_per_m_K2_s": {"300 K": 4.3, "600 K": 15}, "doping_at_that_power_factor_per_cm3": {"300 K": 9e+19, "600 K": 7e+20}, "seebeck_coefficient_at_that_power_factor_microvolt_per_K": {"300 K": -135, "600 K": -100}}, "gap_of_these_bands_eV": 2.87}, "ground_state": {"method": "r²SCAN", "program": "dft", "energy_above_hull_meV_per_atom": 0, "magnetic_order": "none"}, "notes_on_the_results": {"notes": ["The bands are r²SCAN's, corrected by a fit to HSE06's own levels at 48 k-points. Near the edges the fit misses a point that is left out of it by about 8 meV, on average.", "The bands have a gap of 2.87 eV, against a gap of 1.26 eV in r²SCAN with spin–orbit coupling.", "Within 0.3 eV of their bottom, the conduction bands have minima at Γ (one valley) and at Γ (one valley, 0.25 eV higher). Near the valence band's top the fit misses one of HSE06's own levels by 36 meV.", "The highest power factor is sought among the dopings of 10¹⁷ to 10²¹ per cm³ that give the coefficient the carriers' own sign, and leave the Fermi level within 0.5 eV of the gap. At 300, 600 and 900 K it is still rising at one of those limits. At 300 and 600 K its coefficient is under 100 μV/K in size, so the carriers' own conduction of heat would leave a poor thermoelectric."]}, "run_times": {"this_property": ["r²SCAN+SOC single point with band energies, 5 runs (12 atoms, 75 k-points): from 9 s (bands at 6 k-points) to 18 s (bands at 63 k-points) on 16 vCPUs (AMD EPYC), summing to 62 s.", "r²SCAN+SOC single point with band energies (12 atoms, 75 k-points, bands at 3 k-points): 14 s on 4 vCPUs (AMD EPYC).", "Gaussian-process model of a hybrid's correction to the bands, 4 runs: 1 to 2 s each on 4 vCPUs (Intel Xeon), summing to 7 s.", "HSE06+SOC single point with band energies, 3 runs (12 atoms, 3×3×3 k-mesh, light settings): from 58 s (bands at 12 k-points) to 80 s (bands at 18 k-points) on 16 vCPUs (AMD EPYC), summing to 3.5 min.", "BoltzTraP2, band interpolation and Boltzmann transport (12 atoms, 9 bands, 94 irreducible k-points): 6 s on 4 vCPUs (Intel Xeon).", "BoltzTraP2, band interpolation and search for valleys (12 atoms, 9 bands, 94 irreducible k-points): 2 s on 4 vCPUs (Intel Xeon).", "Together these used 74 vCPU-minutes."]}}